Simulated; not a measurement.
{"formula": "YPt7Sn2Ge2", "space_group": "I4/mmm", "property": "orbital make-up of the electronic states", "method": {"name": "r²SCAN, with Löwdin's projections of the states", "program": "our DFT code", "known_error": "In our tests on 61 crystals, our DFT code and VASP agreed within 0.05 eV on a centre and 1 point on a share nine times in ten, but another choice of orbitals often changes a share by 10 to 60% of itself, and typically moves a centre by 0.1 eV, or by 0.3 for an early metal's d and 0.7 for a metal's p."}, "notes": ["Our DFT code projects the states on free atoms' orbitals, made orthogonal by Löwdin's method, and our own script averages over energy, so counts and shares are approximate.", "A shell's centre is the mean energy of the middle 80% of its filled states, over all its element's atoms, and its marks are the means around their 10% and 90% points. Its count includes its share of the bonds, so a formally empty shell has one too.", "Energies are from the Fermi level, and states are counted down to −12 eV, or −17 for Y 4d, Sn 5s, Sn 5p, Ge 4s and Ge 4p. A shell may have gaps between its marks, so its centre is a mean and needn't be a level. Weight in a distant band can pull a mark far out, and the centre too.", "Densities of states are of both spins, and are converged to about 5%, except beside narrow peaks and in dips. Those at the Fermi level are averaged over about 0.1 eV, so beside a steep edge they take in its tail.", "The rest of the states lies in shells that aren't named, such as most elements' outer s, or in no orbital, as between the atoms. Most metals' empty p shells aren't projected on, so their neighbours' counts and shares take in part of that weight.", "The d shell of Y is wide enough to take in part of the neighbours' states, so its weight in the filled states and at the Fermi level can be too high.", "These states are calculated without spin–orbit coupling, which would split Pt 5d and Sn 5p."], "values": {"filled_shells": {"Y 4d": {"electrons_per_atom": 2.3, "centre_eV": -3.43, "lower_mark_eV": -5.7, "upper_mark_eV": -0.6}, "Pt 5d": {"electrons_per_atom": 9.0, "centre_eV": -3.25, "lower_mark_eV": -5.3, "upper_mark_eV": -1.4}, "Sn 5s": {"electrons_per_atom": 1.6, "centre_eV": -6.99, "lower_mark_eV": -9.3, "upper_mark_eV": -1.7}, "Sn 5p": {"electrons_per_atom": 2.3, "centre_eV": -3.16, "lower_mark_eV": -6.7, "upper_mark_eV": -0.5}, "Ge 4s": {"electrons_per_atom": 1.6, "centre_eV": -8.58, "lower_mark_eV": -10.4, "upper_mark_eV": -1.9}, "Ge 4p": {"electrons_per_atom": 2.5, "centre_eV": -3.65, "lower_mark_eV": -6.3, "upper_mark_eV": -0.7}}, "states_at_the_fermi_level_per_eV_per_atom": 0.3, "mean_states_per_eV_per_atom_in_ranges_from_the_fermi_level": {"−1.5 to 0 eV": 0.63, "−0.3 to 0 eV": 0.33, "0 to 0.3 eV": 0.34, "0 to 1.5 eV": 0.28}, "shares_at_the_fermi_level_percent": {"Pt 5d": 35, "Sn 5p": 19, "Ge 4p": 14, "Y 4d": 10, "Sn 5s": 5, "Ge 4s": 3, "the rest": 14}, "states_at_the_fermi_level_per_eV_per_atom_of_its_element": {"Y 4d": 0.37, "Pt 5d": 0.18, "Sn 5s": 0.083, "Sn 5p": 0.34, "Ge 4s": 0.049, "Ge 4p": 0.26}}, "structure": {"cell": {"a": 3.911, "c": 31.119}, "sites": [["Y", "2a", 0, 0, 0], ["Pt", "2b", 0, 0, 0.5], ["Pt", "4e", 0, 0, 0.3017], ["Pt", "8g", 0, 0.5, 0.0713], ["Sn", "4e", 0, 0, 0.2132], ["Ge", "4e", 0, 0, 0.3799]], "relaxed_in": "r²SCAN", "starting_structure": "a calculated one from the Alexandria database"}, "ground_state": {"method": "r²SCAN", "program": "our DFT code", "energy_above_hull_meV_per_atom": 111, "magnetic_order": "none"}, "notes_on_the_results": {"notes": ["Within 1.5 eV of the Fermi level the density of states, per eV and atom and averaged over about 0.1 eV, is highest (0.88) at −1.15 eV. Within 1.5 eV of the Fermi level it is lowest (0.22) at +1.05 eV."]}, "run_times": {"this_property": ["Our DFT code, r²SCAN single point with density of states (12 atoms, 9×9×9 k-mesh, 17×17×17 k-mesh for the density of states): 93 s on 16 vCPUs (Intel Xeon)."]}}